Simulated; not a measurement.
{"formula": "C6H12N6O10Zn", "space_group": "P-1", "property": "orbital make-up of the electronic states", "method": {"name": "r²SCAN+rVV10, with Löwdin's projections of the states", "program": "our DFT code", "known_error": "In our tests on 61 crystals, our DFT code and VASP agreed within 0.05 eV on a centre and 1 point on a share nine times in ten, but another choice of orbitals often changes a share by 10 to 60% of itself, and typically moves a centre by 0.1 eV, or by 0.3 for an early metal's d and 0.7 for a metal's p."}, "notes": ["Our DFT code projects the states on free atoms' orbitals, made orthogonal by Löwdin's method, and our own script averages over energy, so counts and shares are approximate.", "A shell's centre is the mean energy of the middle 80% of its filled states, over all its element's atoms, and its marks are the means around their 10% and 90% points. Its count includes its share of the bonds, so a formally empty shell has one too.", "What a shell has below the lowest energy that is counted, as in the 2s bands of N, O and F, is left out, so its count can be short.", "In our tests against measurement (in arXiv:1505.05245 and arXiv:2007.11150), r²SCAN put the d states of Zn and Cd 1.6 to 3.2 eV too high.", "Energies are from the valence-band top, and states are counted down to −12 eV, or −17 for Zn 3d. A shell may have gaps between its marks, so its centre is a mean and needn't be a level. Weight in a distant band can pull a mark far out, and the centre too.", "The shares of the highest filled and the lowest empty state are means over any states that are degenerate with them. Those within 0.3 eV can differ, since a flatter band nearby can outweigh that state.", "The rest of the states lies in shells that aren't named, such as most elements' outer s, or in no orbital, as between the atoms. Most metals' empty p shells aren't projected on, so their neighbours' counts and shares take in part of that weight.", "The remaining notes are on the crystal's structure and ground state.", "The gap in r²SCAN+rVV10 is typically 20 to 30% too narrow, by our tests."], "values": {"filled_shells": {"Zn 3d": {"electrons_per_atom": 10.0, "centre_eV": -4.06, "lower_mark_eV": -5.5, "upper_mark_eV": -2.0}, "C 2p": {"electrons_per_atom": 2.5, "centre_eV": -5.35, "lower_mark_eV": -8.9, "upper_mark_eV": -1.7}, "O 2p": {"electrons_per_atom": 4.7, "centre_eV": -3.61, "lower_mark_eV": -8.0, "upper_mark_eV": -0.9}, "N 2p": {"electrons_per_atom": 2.7, "centre_eV": -4.98, "lower_mark_eV": -8.9, "upper_mark_eV": -0.9}, "H 1s": {"electrons_per_atom": 0.5, "centre_eV": -6.76, "lower_mark_eV": -9.1, "upper_mark_eV": -3.4}}, "shares_within_0.3_eV_of_the_valence_band_top_percent": {"O 2p": 69, "N 2p": 16, "Zn 3d": 5, "C 2p": 4, "the rest": 6}, "shares_within_0.3_eV_of_the_conduction_band_bottom_percent": {"C 2p": 55, "N 2p": 41, "O 2p": 2, "the rest": 3}, "shares_of_the_highest_filled_state_percent": {"N 2p": 44, "O 2p": 16, "Zn 3d": 13, "C 2p": 10, "the rest": 16}, "shares_of_the_lowest_empty_state_percent": {"C 2p": 57, "N 2p": 38, "O 2p": 2, "the rest": 3}}, "structure": {"cell": {"a": 6.146, "b": 7.479, "c": 7.887, "alpha": 103.77, "beta": 101.89, "gamma": 109.22}, "sites": [["Zn", "1a", 0, 0, 0], ["C", "2i", 0.3542, 0.1209, 0.3652], ["C", "2i", 0.395, 0.7661, 0.3058], ["C", "2i", 0.4908, 0.0924, 0.5153], ["O", "2i", 0.0479, 0.2301, 0.5764], ["O", "2i", 0.1608, 0.8769, 0.809], ["O", "2i", 0.2284, 0.5105, 0.8058], ["O", "2i", 0.2403, 0.5061, 0.5315], ["O", "2i", 0.2494, 0.2973, 0.0436], ["N", "2i", 0.1714, 0.4149, 0.6354], ["N", "2i", 0.2496, 0.9795, 0.2044], ["N", "2i", 0.2719, 0.8014, 0.1707], ["H", "2i", 0.0855, 0.8408, 0.6769], ["H", "2i", 0.1799, 0.7572, 0.8259], ["H", "2i", 0.2134, 0.3605, 0.9514], ["H", "2i", 0.3278, 0.2589, 0.3769], ["H", "2i", 0.3998, 0.6183, 0.2725], ["H", "2i", 0.4198, 0.3205, 0.0686]], "relaxed_in": "r²SCAN+rVV10", "starting_structure": "a measured one from the Crystallography Open Database"}, "ground_state": {"method": "r²SCAN+rVV10", "program": "our DFT code", "energy_above_hull_meV_per_atom": 422, "magnetic_order": "none"}, "notes_on_the_results": {"notes": ["The remaining notes are on the crystal's structure and ground state.", "Its volume ends 6% smaller than in the measured structure from which it began. The calculation leaves out thermal and zero-point expansion."]}, "run_times": {"this_property": ["Our DFT code, r²SCAN+rVV10 single point with density of states (35 atoms, 80 k-points, 720-point k-mesh for the density of states): 79 s on 16 vCPUs (AMD EPYC)."]}}